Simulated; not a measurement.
{"series": "On surfaces of ZrF₄, SiCl₃(CH₃) hands one Cl to a metal atom, and leaves with one of the surface's halogen atoms", "what_changes": "the face or the site", "about": "These values are gathered from the members' own records, and the series may have further members that aren't given here. A pair of members is compared in the methods that have both. The methods disagree on it if two put it in opposite orders, each by more than any stated margin, and it's otherwise too close to tell if one is within that margin. Signs are counted likewise. A percentage is null where the mean size is within the margin. Agreement between methods doesn't show that they're right.", "quantities": [{"quantity": "the barrier from the lowest earlier minimum on the surface to the saddle, in eV", "methods_and_checks": ["A model of a step in thermal atomic layer etching. Materials and reagents are varied systematically, so this pair needn't be a known or workable etch. A star marks what is bound to the surface. Each gas is the one written molecule, though some would condense or form dimers, as those of Al and Ga do strongly. Plane-wave PAW DFT on slabs in the DFT code, with no zero-point terms. A learned potential proposed the structures, r²SCAN+rVV10 converged them, and any other method is a single point on those. This sort missed our check against the temperatures at which chlorosilanes begin to exchange Cl for F on fluoride powders, which tests only an order. Over 14 cases, the path's highest point over the free reagent in r²SCAN+rVV10 put 16 of 22 like pairs (73%) in the measured order, where the mark was 75% and chance gives 50%. No other reagent or sort of surface was tested. Si(CH₃)₄, which doesn't react, lay above SiCl₄ on 5 of the 5 fluorides that have both values, where the mark was 5 of 6. No single step's measured barrier was found. RPBE has no dispersion term, so can put a state that dispersion binds, as it does a large adsorbed molecule, far too high. The methods' agreement is therefore also counted without it. A search with twice the effort and another seed led DFT to a highest saddle or a product over 0.1 eV lower in 8 of 28 repeated cases (by up to 1.19 eV), and to another sort of outcome in 3. On bare oxides alone, it found a lower one in 4 of 7. "], "members": [{"member": "β-ZrF₄(-111)", "note": "F* + SiCl₃(CH₃) → Cl* + SiFCl₂(CH₃). Si goes to a terminal F of the same Zr atom.", "r²SCAN+rVV10": 0.97, "HSE06-D3(BJ)": 0.98, "rev-vdW-DF2": 0.94, "RPBE": 0.81, "ωB97M-V": 1.03}, {"member": "β-ZrF₄(100)", "note": "F* + SiCl₃(CH₃) → Cl* + SiFCl₂(CH₃). Si goes to a terminal F of the same Zr atom.", "r²SCAN+rVV10": 0.87, "HSE06-D3(BJ)": 0.88, "rev-vdW-DF2": 0.82, "RPBE": 0.83, "ωB97M-V": 0.9}, {"member": "β-ZrF₄(100) with one added ZrF₄ unit", "note": "F* + SiCl₃(CH₃) → Cl* + SiFCl₂(CH₃). Si goes to a terminal F of the same Zr atom. Its starting surface lies 0.1 eV above its lowest form. Its own record lists a doubt. It counts from the gas bound at another site.", "r²SCAN+rVV10": 0.81, "HSE06-D3(BJ)": 0.84, "rev-vdW-DF2": 0.74, "RPBE": 0.47, "ωB97M-V": 0.85}], "agreement": {"margin": 0.03, "all methods but RPBE": {"on_each_member's_sign": {"agree": 3, "disagree": 0}, "on_each_pair's_order": {"agree": 3, "disagree": 0}}, "all methods": {"on_each_member's_sign": {"agree": 3, "disagree": 0}, "on_each_pair's_order": {"agree": 2, "disagree": 0, "too_close_to_tell": 1}}, "HSE06-D3(BJ) against r²SCAN+rVV10": {"on_each_member's_sign": {"agree": 3, "disagree": 0}, "on_each_pair's_order": {"agree": 3, "disagree": 0}, "mean_difference": 0.0167, "mean_absolute_difference_as_percent_of_the_mean_size": 1.9, "mean_absolute_difference_in_changes_between_members_as_percent_of_their_mean_size": 12.5}, "rev-vdW-DF2 against r²SCAN+rVV10": {"on_each_member's_sign": {"agree": 3, "disagree": 0}, "on_each_pair's_order": {"agree": 3, "disagree": 0}, "mean_difference": -0.05, "mean_absolute_difference_as_percent_of_the_mean_size": 5.7, "mean_absolute_difference_in_changes_between_members_as_percent_of_their_mean_size": 25.0}, "ωB97M-V against r²SCAN+rVV10": {"on_each_member's_sign": {"agree": 3, "disagree": 0}, "on_each_pair's_order": {"agree": 3, "disagree": 0}, "mean_difference": 0.0433, "mean_absolute_difference_as_percent_of_the_mean_size": 4.9, "mean_absolute_difference_in_changes_between_members_as_percent_of_their_mean_size": 18.8}, "RPBE against r²SCAN+rVV10": {"on_each_member's_sign": {"agree": 3, "disagree": 0}, "on_each_pair's_order": {"agree": 2, "disagree": 0, "too_close_to_tell": 1}, "mean_difference": -0.18, "mean_absolute_difference_as_percent_of_the_mean_size": 20.4, "mean_absolute_difference_in_changes_between_members_as_percent_of_their_mean_size": 187.5}}}, {"quantity": "the largest rise on the whole way from the reactants to the products, any desorption included, in eV", "methods_and_checks": ["A model of a step in thermal atomic layer etching. Materials and reagents are varied systematically, so this pair needn't be a known or workable etch. A star marks what is bound to the surface. Each gas is the one written molecule, though some would condense or form dimers, as those of Al and Ga do strongly. Plane-wave PAW DFT on slabs in the DFT code, with no zero-point terms. A learned potential proposed the structures, r²SCAN+rVV10 converged them, and any other method is a single point on those. This sort missed our check against the temperatures at which chlorosilanes begin to exchange Cl for F on fluoride powders, which tests only an order. Over 14 cases, the path's highest point over the free reagent in r²SCAN+rVV10 put 16 of 22 like pairs (73%) in the measured order, where the mark was 75% and chance gives 50%. No other reagent or sort of surface was tested. Si(CH₃)₄, which doesn't react, lay above SiCl₄ on 5 of the 5 fluorides that have both values, where the mark was 5 of 6. No single step's measured barrier was found. RPBE has no dispersion term, so can put a state that dispersion binds, as it does a large adsorbed molecule, far too high. The methods' agreement is therefore also counted without it. A search with twice the effort and another seed led DFT to a highest saddle or a product over 0.1 eV lower in 8 of 28 repeated cases (by up to 1.19 eV), and to another sort of outcome in 3. On bare oxides alone, it found a lower one in 4 of 7. "], "members": [{"member": "β-ZrF₄(-111)", "note": "F* + SiCl₃(CH₃) → Cl* + SiFCl₂(CH₃). Si goes to a terminal F of the same Zr atom.", "r²SCAN+rVV10": 0.97, "HSE06-D3(BJ)": 0.98, "rev-vdW-DF2": 0.94, "RPBE": 1.31, "ωB97M-V": 1.03}, {"member": "β-ZrF₄(100)", "note": "F* + SiCl₃(CH₃) → Cl* + SiFCl₂(CH₃). Si goes to a terminal F of the same Zr atom.", "r²SCAN+rVV10": 0.87, "HSE06-D3(BJ)": 0.88, "rev-vdW-DF2": 0.82, "RPBE": 1.38, "ωB97M-V": 0.9}, {"member": "β-ZrF₄(100) with one added ZrF₄ unit", "note": "F* + SiCl₃(CH₃) → Cl* + SiFCl₂(CH₃). Si goes to a terminal F of the same Zr atom. Its starting surface lies 0.1 eV above its lowest form. In r²SCAN+rVV10 it is the leaving molecule's desorption (with any later settling of the surface), after the exchange, from the most strongly bound state that was found, into which no path was calculated. Along the path alone it's 0.81 eV. Its own record lists a doubt.", "r²SCAN+rVV10": 0.92, "HSE06-D3(BJ)": 0.88, "rev-vdW-DF2": 0.74, "RPBE": 1.05, "ωB97M-V": 0.93}], "agreement": {"margin": 0.03, "all methods but RPBE": {"on_each_member's_sign": {"agree": 3, "disagree": 0}, "on_each_pair's_order": {"agree": 2, "disagree": 1}}, "all methods": {"on_each_member's_sign": {"agree": 3, "disagree": 0}, "on_each_pair's_order": {"agree": 1, "disagree": 2}}, "HSE06-D3(BJ) against r²SCAN+rVV10": {"on_each_member's_sign": {"agree": 3, "disagree": 0}, "on_each_pair's_order": {"agree": 2, "disagree": 0, "too_close_to_tell": 1}, "mean_difference": -0.00667, "mean_absolute_difference_as_percent_of_the_mean_size": 2.2, "mean_absolute_difference_in_changes_between_members_as_percent_of_their_mean_size": 50.0}, "rev-vdW-DF2 against r²SCAN+rVV10": {"on_each_member's_sign": {"agree": 3, "disagree": 0}, "on_each_pair's_order": {"agree": 2, "disagree": 1}, "mean_difference": -0.0867, "mean_absolute_difference_as_percent_of_the_mean_size": 9.4, "mean_absolute_difference_in_changes_between_members_as_percent_of_their_mean_size": 150.0}, "ωB97M-V against r²SCAN+rVV10": {"on_each_member's_sign": {"agree": 3, "disagree": 0}, "on_each_pair's_order": {"agree": 2, "disagree": 0, "too_close_to_tell": 1}, "mean_difference": 0.0333, "mean_absolute_difference_as_percent_of_the_mean_size": 3.6, "mean_absolute_difference_in_changes_between_members_as_percent_of_their_mean_size": 50.0}, "RPBE against r²SCAN+rVV10": {"on_each_member's_sign": {"agree": 3, "disagree": 0}, "on_each_pair's_order": {"agree": 1, "disagree": 2}, "mean_difference": 0.327, "mean_absolute_difference_as_percent_of_the_mean_size": 35.5, "mean_absolute_difference_in_changes_between_members_as_percent_of_their_mean_size": 380.0}}}, {"quantity": "the saddle's energy from the gas, in eV", "methods_and_checks": ["A model of a step in thermal atomic layer etching. Materials and reagents are varied systematically, so this pair needn't be a known or workable etch. A star marks what is bound to the surface. Each gas is the one written molecule, though some would condense or form dimers, as those of Al and Ga do strongly. Plane-wave PAW DFT on slabs in the DFT code, with no zero-point terms. A learned potential proposed the structures, r²SCAN+rVV10 converged them, and any other method is a single point on those. This sort missed our check against the temperatures at which chlorosilanes begin to exchange Cl for F on fluoride powders, which tests only an order. Over 14 cases, the path's highest point over the free reagent in r²SCAN+rVV10 put 16 of 22 like pairs (73%) in the measured order, where the mark was 75% and chance gives 50%. No other reagent or sort of surface was tested. Si(CH₃)₄, which doesn't react, lay above SiCl₄ on 5 of the 5 fluorides that have both values, where the mark was 5 of 6. No single step's measured barrier was found. RPBE has no dispersion term, so can put a state that dispersion binds, as it does a large adsorbed molecule, far too high. The methods' agreement is therefore also counted without it. A search with twice the effort and another seed led DFT to a highest saddle or a product over 0.1 eV lower in 8 of 28 repeated cases (by up to 1.19 eV), and to another sort of outcome in 3. On bare oxides alone, it found a lower one in 4 of 7. "], "members": [{"member": "β-ZrF₄(-111)", "note": "F* + SiCl₃(CH₃) → Cl* + SiFCl₂(CH₃). Si goes to a terminal F of the same Zr atom.", "r²SCAN+rVV10": 0.35, "HSE06-D3(BJ)": 0.34, "rev-vdW-DF2": 0.49, "RPBE": 1.31, "ωB97M-V": 0.39}, {"member": "β-ZrF₄(100)", "note": "F* + SiCl₃(CH₃) → Cl* + SiFCl₂(CH₃). Si goes to a terminal F of the same Zr atom.", "r²SCAN+rVV10": 0.16, "HSE06-D3(BJ)": 0.2, "rev-vdW-DF2": 0.32, "RPBE": 1.38, "ωB97M-V": 0.17}, {"member": "β-ZrF₄(100) with one added ZrF₄ unit", "note": "F* + SiCl₃(CH₃) → Cl* + SiFCl₂(CH₃). Si goes to a terminal F of the same Zr atom. Its starting surface lies 0.1 eV above its lowest form. Its own record lists a doubt.", "r²SCAN+rVV10": 0.06, "HSE06-D3(BJ)": 0.11, "rev-vdW-DF2": 0.21, "RPBE": 1.05, "ωB97M-V": 0.09}], "agreement": {"margin": 0.03, "all methods but RPBE": {"on_each_member's_sign": {"agree": 3, "disagree": 0}, "on_each_pair's_order": {"agree": 3, "disagree": 0}}, "all methods": {"on_each_member's_sign": {"agree": 3, "disagree": 0}, "on_each_pair's_order": {"agree": 2, "disagree": 1}}, "HSE06-D3(BJ) against r²SCAN+rVV10": {"on_each_member's_sign": {"agree": 3, "disagree": 0}, "on_each_pair's_order": {"agree": 3, "disagree": 0}, "mean_difference": 0.0267, "mean_absolute_difference_as_percent_of_the_mean_size": 17.5, "mean_absolute_difference_in_changes_between_members_as_percent_of_their_mean_size": 20.7}, "rev-vdW-DF2 against r²SCAN+rVV10": {"on_each_member's_sign": {"agree": 3, "disagree": 0}, "on_each_pair's_order": {"agree": 3, "disagree": 0}, "mean_difference": 0.15, "mean_absolute_difference_as_percent_of_the_mean_size": 78.9, "mean_absolute_difference_in_changes_between_members_as_percent_of_their_mean_size": 6.9}, "ωB97M-V against r²SCAN+rVV10": {"on_each_member's_sign": {"agree": 3, "disagree": 0}, "on_each_pair's_order": {"agree": 3, "disagree": 0}, "mean_difference": 0.0267, "mean_absolute_difference_as_percent_of_the_mean_size": 14.0, "mean_absolute_difference_in_changes_between_members_as_percent_of_their_mean_size": 10.3}, "RPBE against r²SCAN+rVV10": {"on_each_member's_sign": {"agree": 3, "disagree": 0}, "on_each_pair's_order": {"agree": 2, "disagree": 1}, "mean_difference": 1.06, "mean_absolute_difference_as_percent_of_the_mean_size": 556.1, "mean_absolute_difference_in_changes_between_members_as_percent_of_their_mean_size": 89.7}}}, {"quantity": "the adsorption energy, in eV", "methods_and_checks": ["A model of a step in thermal atomic layer etching. Materials and reagents are varied systematically, so this pair needn't be a known or workable etch. A star marks what is bound to the surface. Each gas is the one written molecule, though some would condense or form dimers, as those of Al and Ga do strongly. Plane-wave PAW DFT on slabs in the DFT code, with no zero-point terms. A learned potential proposed the structures, r²SCAN+rVV10 converged them, and any other method is a single point on those. This sort missed our check against the temperatures at which chlorosilanes begin to exchange Cl for F on fluoride powders, which tests only an order. Over 14 cases, the path's highest point over the free reagent in r²SCAN+rVV10 put 16 of 22 like pairs (73%) in the measured order, where the mark was 75% and chance gives 50%. No other reagent or sort of surface was tested. Si(CH₃)₄, which doesn't react, lay above SiCl₄ on 5 of the 5 fluorides that have both values, where the mark was 5 of 6. No single step's measured barrier was found. RPBE has no dispersion term, so can put a state that dispersion binds, as it does a large adsorbed molecule, far too high. The methods' agreement is therefore also counted without it. A search with twice the effort and another seed led DFT to a highest saddle or a product over 0.1 eV lower in 8 of 28 repeated cases (by up to 1.19 eV), and to another sort of outcome in 3. On bare oxides alone, it found a lower one in 4 of 7. "], "members": [{"member": "β-ZrF₄(-111)", "note": "F* + SiCl₃(CH₃) → Cl* + SiFCl₂(CH₃).", "r²SCAN+rVV10": -0.62, "HSE06-D3(BJ)": -0.64, "rev-vdW-DF2": -0.45, "RPBE": 0.49, "ωB97M-V": -0.64}, {"member": "β-ZrF₄(100)", "note": "F* + SiCl₃(CH₃) → Cl* + SiFCl₂(CH₃).", "r²SCAN+rVV10": -0.71, "HSE06-D3(BJ)": -0.69, "rev-vdW-DF2": -0.49, "RPBE": 0.56, "ωB97M-V": -0.73}, {"member": "β-ZrF₄(100) with one added ZrF₄ unit", "note": "F* + SiCl₃(CH₃) → Cl* + SiFCl₂(CH₃). Its starting surface lies 0.1 eV above its lowest form. Its own record lists a doubt.", "r²SCAN+rVV10": -0.75, "HSE06-D3(BJ)": -0.74, "rev-vdW-DF2": -0.52, "RPBE": 0.58, "ωB97M-V": -0.76}], "agreement": {"margin": 0.03, "all methods but RPBE": {"on_each_member's_sign": {"agree": 3, "disagree": 0}, "on_each_pair's_order": {"agree": 2, "disagree": 0, "too_close_to_tell": 1}}, "all methods": {"on_each_member's_sign": {"agree": 0, "disagree": 3}, "on_each_pair's_order": {"agree": 0, "disagree": 2, "too_close_to_tell": 1}}, "HSE06-D3(BJ) against r²SCAN+rVV10": {"on_each_member's_sign": {"agree": 3, "disagree": 0}, "on_each_pair's_order": {"agree": 3, "disagree": 0}, "mean_difference": 0.00333, "mean_absolute_difference_as_percent_of_the_mean_size": 2.4, "mean_absolute_difference_in_changes_between_members_as_percent_of_their_mean_size": 30.8}, "rev-vdW-DF2 against r²SCAN+rVV10": {"on_each_member's_sign": {"agree": 3, "disagree": 0}, "on_each_pair's_order": {"agree": 2, "disagree": 0, "too_close_to_tell": 1}, "mean_difference": 0.207, "mean_absolute_difference_as_percent_of_the_mean_size": 29.8, "mean_absolute_difference_in_changes_between_members_as_percent_of_their_mean_size": 46.2}, "ωB97M-V against r²SCAN+rVV10": {"on_each_member's_sign": {"agree": 3, "disagree": 0}, "on_each_pair's_order": {"agree": 2, "disagree": 0, "too_close_to_tell": 1}, "mean_difference": -0.0167, "mean_absolute_difference_as_percent_of_the_mean_size": 2.4, "mean_absolute_difference_in_changes_between_members_as_percent_of_their_mean_size": 7.7}, "RPBE against r²SCAN+rVV10": {"on_each_member's_sign": {"agree": 0, "disagree": 3}, "on_each_pair's_order": {"agree": 0, "disagree": 2, "too_close_to_tell": 1}, "mean_difference": 1.24, "mean_absolute_difference_as_percent_of_the_mean_size": 178.4, "mean_absolute_difference_in_changes_between_members_as_percent_of_their_mean_size": 169.2}}}, {"quantity": "the reaction energy, in eV", "methods_and_checks": ["A model of a step in thermal atomic layer etching. Materials and reagents are varied systematically, so this pair needn't be a known or workable etch. A star marks what is bound to the surface. Each gas is the one written molecule, though some would condense or form dimers, as those of Al and Ga do strongly. Plane-wave PAW DFT on slabs in the DFT code, with no zero-point terms. A learned potential proposed the structures, r²SCAN+rVV10 converged them, and any other method is a single point on those. This sort missed our check against the temperatures at which chlorosilanes begin to exchange Cl for F on fluoride powders, which tests only an order. Over 14 cases, the path's highest point over the free reagent in r²SCAN+rVV10 put 16 of 22 like pairs (73%) in the measured order, where the mark was 75% and chance gives 50%. No other reagent or sort of surface was tested. Si(CH₃)₄, which doesn't react, lay above SiCl₄ on 5 of the 5 fluorides that have both values, where the mark was 5 of 6. No single step's measured barrier was found. RPBE has no dispersion term, so can put a state that dispersion binds, as it does a large adsorbed molecule, far too high. The methods' agreement is therefore also counted without it. A search with twice the effort and another seed led DFT to a highest saddle or a product over 0.1 eV lower in 8 of 28 repeated cases (by up to 1.19 eV), and to another sort of outcome in 3. On bare oxides alone, it found a lower one in 4 of 7. "], "members": [{"member": "β-ZrF₄(-111)", "note": "F* + SiCl₃(CH₃) → Cl* + SiFCl₂(CH₃).", "r²SCAN+rVV10": -0.25, "HSE06-D3(BJ)": -0.22, "rev-vdW-DF2": -0.18, "RPBE": -0.1, "ωB97M-V": -0.21}, {"member": "β-ZrF₄(100)", "note": "F* + SiCl₃(CH₃) → Cl* + SiFCl₂(CH₃).", "r²SCAN+rVV10": -0.27, "HSE06-D3(BJ)": -0.24, "rev-vdW-DF2": -0.19, "RPBE": -0.07, "ωB97M-V": -0.23}, {"member": "β-ZrF₄(100) with one added ZrF₄ unit", "note": "F* + SiCl₃(CH₃) → Cl* + SiFCl₂(CH₃). The surfaces before and after are each in the lowest form that was found with the ligand on that atom, and not the path's own. Any moves count from a rebuilt surface, 0.06 eV below the prepared one in r²SCAN+rVV10, in which the Zr atom has 6 F as neighbours. r²SCAN+rVV10 chose those forms, and in rev-vdW-DF2, RPBE and HSE06-D3(BJ) the path's own starting surface is lower, and in RPBE the path's own product is lower. Its own record lists a doubt.", "r²SCAN+rVV10": -0.27, "rev-vdW-DF2": -0.19, "RPBE": -0.12, "HSE06-D3(BJ)": -0.23, "ωB97M-V": -0.22}], "agreement": {"margin": 0.03, "all methods but RPBE": {"on_each_member's_sign": {"agree": 3, "disagree": 0}, "on_each_pair's_order": {"agree": 0, "disagree": 0, "too_close_to_tell": 3}}, "all methods": {"on_each_member's_sign": {"agree": 3, "disagree": 0}, "on_each_pair's_order": {"agree": 0, "disagree": 0, "too_close_to_tell": 3}}, "HSE06-D3(BJ) against r²SCAN+rVV10": {"on_each_member's_sign": {"agree": 3, "disagree": 0}, "on_each_pair's_order": {"agree": 0, "disagree": 0, "too_close_to_tell": 3}, "mean_difference": 0.0333, "mean_absolute_difference_as_percent_of_the_mean_size": 12.7, "mean_absolute_difference_in_changes_between_members_as_percent_of_their_mean_size": null}, "rev-vdW-DF2 against r²SCAN+rVV10": {"on_each_member's_sign": {"agree": 3, "disagree": 0}, "on_each_pair's_order": {"agree": 0, "disagree": 0, "too_close_to_tell": 3}, "mean_difference": 0.0767, "mean_absolute_difference_as_percent_of_the_mean_size": 29.1, "mean_absolute_difference_in_changes_between_members_as_percent_of_their_mean_size": null}, "ωB97M-V against r²SCAN+rVV10": {"on_each_member's_sign": {"agree": 3, "disagree": 0}, "on_each_pair's_order": {"agree": 0, "disagree": 0, "too_close_to_tell": 3}, "mean_difference": 0.0433, "mean_absolute_difference_as_percent_of_the_mean_size": 16.5, "mean_absolute_difference_in_changes_between_members_as_percent_of_their_mean_size": null}, "RPBE against r²SCAN+rVV10": {"on_each_member's_sign": {"agree": 3, "disagree": 0}, "on_each_pair's_order": {"agree": 0, "disagree": 0, "too_close_to_tell": 3}, "mean_difference": 0.167, "mean_absolute_difference_as_percent_of_the_mean_size": 63.3, "mean_absolute_difference_in_changes_between_members_as_percent_of_their_mean_size": null}}}]}